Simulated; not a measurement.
{"formula": "Ca2Al(SO4)2ClF2·4H2O", "space_group": "I4/m", "property": "Seebeck coefficient against doping and temperature", "of": {"carriers": "electrons"}, "method": {"name": "Boltzmann equation at a constant relaxation time, on HSE06's bands with spin–orbit coupling, as our own script fitted them to its levels and r²SCAN's", "program": "The DFT code and BoltzTraP2 26.3.1", "known_error": "In our only tests with gaps over 1 eV in r²SCAN, on three oxides and TiCoSb, whose gaps reach 2.2 eV, it fell short of all 14 measured coefficients, typically by a third."}, "notes": ["BoltzTraP2 interpolated the bands from 72 k-points that symmetry leaves distinct, and misses further points near the edges by about 1 meV.", "Each mass is that of one parabolic band with as many electrons and the same conductivity or Seebeck coefficient.", "The values without an axis are for grains of all orientations side by side.", "While one sign of carrier conducts, the coefficient depends on how the relaxation time changes with energy, and not on its length. The second set of values has scattering in proportion to the density of states, which in doped crystals missed measurements by more, nearly always falling short, and sometimes had the wrong sign.", "The highest power factor is sought among the dopings of 10¹⁷ to 10²¹ per cm³ that give the coefficient the carriers' own sign, and leave the Fermi level within 0.5 eV of the gap.", "Doping only moves the Fermi level in the static crystal's bands, which is crude at 10²¹ per cm³. Phonon drag and polarons are left out, and whether the crystal can be so doped or so heated isn't calculated.", "The remaining notes are on the crystal's structure and ground state.", "The gap in r²SCAN is typically 20 to 30% too narrow, by our tests."], "caution": "Some of these results are doubtful; see the notes after them.", "structure": {"cell": {"a": 6.842, "c": 13.266}, "sites": [["Ca", "4e", 0, 0, 0.2997], ["Al", "2a", 0, 0, 0], ["H", "16i", 0.1062, 0.3371, 0.0601], ["S", "4d", 0, 0.5, 0.25], ["Cl", "2b", 0, 0, 0.5], ["O", "8h", 0.0502, 0.2759, 0], ["O", "16i", 0.067, 0.6631, 0.3148], ["F", "4e", 0, 0, 0.1323]], "relaxed_in": "r²SCAN", "starting_structure": "a measured one from the Crystallography Open Database"}, "values": {"net_doping_per_cm3": [1e+18, 1e+19, 1e+20, 1e+21], "seebeck_coefficient_microvolt_per_K": {"300 K": [-406, -215, -70, null], "600 K": [-496, -300, -126, null], "900 K": [-549, -352, -168, null]}, "seebeck_coefficient_with_scattering_by_density_of_states_microvolt_per_K": {"300 K": [-358, -173, -47, null], "600 K": [-448, -255, -91, null], "900 K": [-501, -305, -126, null]}, "seebeck_coefficient_by_axis_microvolt_per_K": {"a": {"300 K": [-406, -215, -70, null], "600 K": [-496, -300, -126, null], "900 K": [-549, -352, -168, null]}, "c": {"300 K": [-406, -215, -70, null], "600 K": [-496, -301, -126, null], "900 K": [-550, -353, -168, null]}}, "conductivity_over_relaxation_time_1e18_per_ohm_m_s": {"300 K": [0.055, 0.55, 5.3, null], "600 K": [0.054, 0.54, 5.3, null], "900 K": [0.053, 0.53, 5.2, null]}, "conductivity_over_relaxation_time_by_axis_1e18_per_ohm_m_s": {"a": {"300 K": [0.054, 0.54, 5.2, null], "600 K": [0.053, 0.53, 5.2, null], "900 K": [0.052, 0.52, 5.1, null]}, "c": {"300 K": [0.056, 0.56, 5.4, null], "600 K": [0.055, 0.55, 5.4, null], "900 K": [0.054, 0.54, 5.3, null]}}, "fermi_level_above_the_conduction_band_bottom_eV": {"300 K": [-0.06, 0.01, 0.15, null], "600 K": [-0.17, -0.04, 0.13, null], "900 K": [-0.3, -0.12, 0.11, null]}, "conductivity_mass_in_electron_masses": {"300 K": [0.51, 0.52, 0.53, null], "600 K": [0.52, 0.53, 0.54, null], "900 K": [0.53, 0.54, 0.55, null]}, "seebeck_mass_in_electron_masses": {"300 K": [0.51, 0.51, 0.52, null], "600 K": [0.51, 0.51, 0.52, null], "900 K": [0.51, 0.51, 0.52, null]}, "highest_power_factor_over_relaxation_time_1e10_W_per_m_K2_s": {"300 K": 3.0, "600 K": 8.3, "900 K": 15}, "doping_at_that_power_factor_per_cm3": {"300 K": 3e+19, "600 K": 9e+19, "900 K": 2e+20}, "seebeck_coefficient_at_that_power_factor_microvolt_per_K": {"300 K": -129, "600 K": -131, "900 K": -134}, "gap_of_these_bands_eV": 7.24}, "ground_state": {"method": "r²SCAN", "program": "dft", "energy_above_hull_meV_per_atom": 2, "magnetic_order": "none"}, "notes_on_the_results": {"notes": ["The bands are r²SCAN's, corrected by a fit to HSE06's own levels at 35 k-points. Near the edges the fit misses a point that is left out of it by about 2 meV, on average.", "The bands have a gap of 7.24 eV, against a gap of 6.28 eV in r²SCAN with spin–orbit coupling.", "Within 0.3 eV of their bottom, the conduction bands have minima at Γ (one valley).", "A null Seebeck coefficient at one doping is where the Fermi level would lie over 0.5 eV beyond the gap, which wasn't calculated."]}, "run_times": {"this_property": ["r²SCAN+SOC single point with band energies, 5 runs (28 atoms, 32 k-points): from 9 s (bands at 3 k-points) to 32 s (bands at 56 k-points) on 16 vCPUs, summing to 96 s.", "Gaussian-process model of a hybrid's correction to the bands, 3 runs: 1 to 2 s each on 4 vCPUs (AMD EPYC), summing to 4 s.", "HSE06+SOC single point with band energies, 2 runs (28 atoms, 16 k-points, light settings): 95 s (bands at 12 k-points) and 2.4 min (bands at 18 k-points) on 16 vCPUs (AMD EPYC).", "BoltzTraP2, band interpolation and Boltzmann transport (28 atoms, 10 bands, 72 irreducible k-points): 5 s on 4 vCPUs (AMD EPYC).", "BoltzTraP2, band interpolation and search for valleys (28 atoms, 10 bands, 72 irreducible k-points): 2 s on 4 vCPUs (AMD EPYC).", "Together these used 90 vCPU-minutes."]}}